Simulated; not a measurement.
{"material": "amorphous Al₀.₉Si₀.₁O₀.₃₄N₀.₈ on GaN", "family": "amorphous insulators on GaN and silicon carbide", "design": {"channel": "GaN", "host": "Al", "guest": "Si", "share": 0.1, "nitrogen": 0.7}, "what": "one cell of amorphous Al₀.₉Si₀.₁O₀.₃₄N₀.₈", "formula": "Al55N49O21Si6", "method": "Quenched from the melt with the learned potential PET-MAD, which also gave the vibrations, and relaxed with its cell in r²SCAN (our DFT code). The gap with vibrations is from one snapshot, so its difference from the gap at rest is noisy. A gap is at Γ. It passes over one filled level for every 20 anions, and up to as many empty ones that are spread over fewer than ten atoms. Our DFT code is version 0.2.0, and VASP is version 6.6.1, in our patched build r10. PET-MAD gives forces in two ways, as the gradient of its energy and by a quicker direct prediction, which needn't agree with it. This cell was quenched with the gradient, and the glasses in the method's own check against measurements with the direct forces. The optical permittivity is from r²SCAN in VASP.", "check_against_measurements": {"summary": "Barriers for holes were compared with 18 photoemission values from three groups, mostly of simple oxides on GaN. A change of insulator within one group's values was 0.63 eV off, against 1.03 eV for predicting no change, but among the metal oxides alone it was hardly better than predicting no change. Barriers for electrons failed the same check (1.6 eV off, no better than no change), and oxynitrides, the interface's own dipole and the other properties are unchecked.", "properties": {"barrier for holes": {"bar": "missed, with an error in a change of 0.63 eV, where 0.5 was allowed and predicting no change gives 1.03", "least_change_taken_as_resolved": "0.65 eV"}}, "failed": {"barrier for electrons": "an error in a change of 1.63 eV, against a bar of 0.50 and 1.60 for predicting no change"}}, "known_limit": "Against 12 measured cases on GaN and SiC, ten of this method's conduction edges were within about 0.8 eV, as often high as low. MgO's was about 3 eV too low, and that of an oxide of Al and Ti 1.5 eV too high. So a change in the barrier for electrons between insulators was no better than predicting none.", "caveats": ["By our own rule, a cell is partly crystallised if its cations' strongest Bragg peak is over half a perfect crystal's. Glassy ones have 0.15 to 0.4 of it, and some lie between.", "The hybrid's gaps of these glasses can miss those of real films by about 2 eV either way. Silica's is 9.9 eV against a measured 8.9 (Afanas'ev and Stesmans, 2000), and MgO's barriers on GaN are 2.3 eV for holes and 0.1 for electrons, against a measured 1.2 and 2.8 (Supardan and colleagues, 2019)."], "quench_ps": 13.8, "partly_crystallised": false, "density_g_cm3": 3.033, "optical_permittivity_zz": 3.878, "gap_ev": {"r2scan": 2.907, "hse06": 3.703, "dielectric_dependent_pbe0": 4.505, "dielectric_dependent_pbe0_with_vibrations": 4.495}, "cations": {"Al": {"anions_around": 4.127, "median_bond_angstrom": 1.875}, "Si": {"anions_around": 4.0, "median_bond_angstrom": 1.772}}, "largest_force_left_ev_angstrom": 0.053, "structure_from_learned_potential": {"lattice_angstrom": [[11.371, 0.0, 0.0], [0.0, 11.371, 0.0], [0.0, 0.0, 11.371]], "sites_fractional": [["O", 0.7632, 0.2594, 0.2988], ["N", 0.5922, 0.5198, 0.2397], ["Al", 0.2593, 0.0687, 0.4199], ["N", 0.1444, 0.2987, 0.9708], ["O", 0.5214, 0.6544, 0.8816], ["Al", 0.3092, 0.3195, 0.0243], ["O", 0.661, 0.0399, 0.3516], ["Si", 0.2718, 0.4838, 0.6829], ["N", 0.2748, 0.3273, 0.6936], ["Al", 0.5831, 0.1244, 0.7696], ["N", 0.291, 0.7102, 0.9358], ["Al", 0.89, 0.2022, 0.2239], ["O", 0.3414, 0.2172, 0.1543], ["Al", 0.4241, 0.7541, 0.523], ["O", 0.7629, 0.9308, 0.9694], ["Al", 0.2562, 0.7431, 0.7717], ["N", 0.1527, 0.9527, 0.3525], ["Al", 0.0782, 0.9927, 0.8371], ["Al", 0.6577, 0.1219, 0.2199], ["N", 0.3916, 0.7852, 0.6919], ["Al", 0.8971, 0.3432, 0.8283], ["Al", 0.3353, 0.8567, 0.002], ["Al", 0.0934, 0.46, 0.4604], ["Al", 0.1897, 0.569, 0.1955], ["O", 0.711, 0.7207, 0.3007], ["O", 0.734, 0.6881, 0.5318], ["Al", 0.5603, 0.6768, 0.3112], ["N", 0.1213, 0.5234, 0.0534], ["N", 0.0299, 0.3743, 0.7477], ["Al", 0.9645, 0.4164, 0.273], ["Al", 0.5183, 0.9778, 0.3891], ["N", 0.5455, 0.2527, 0.6759], ["N", 0.3846, 0.4648, 0.0361], ["N", 0.8021, 0.9202, 0.5136], ["N", 0.6867, 0.3295, 0.0718], ["N", 0.3306, 0.8967, 0.1606], ["Si", 0.9971, 0.7867, 0.8059], ["N", 0.4028, 0.5009, 0.7599], ["Al", 0.398, 0.9494, 0.6416], ["Al", 0.0182, 0.1928, 0.4591], ["Al", 0.7617, 0.6057, 0.2033], ["Al", 0.1446, 0.6323, 0.9383], ["N", 0.3831, 0.3378, 0.3865], ["Al", 0.3758, 0.5043, 0.4086], ["Al", 0.7672, 0.2062, 0.0004], ["Al", 0.2463, 0.8237, 0.2827], ["Al", 0.5584, 0.5306, 0.7884], ["N", 0.4987, 0.6177, 0.4592], ["N", 0.6881, 0.4107, 0.5164], ["N", 0.1772, 0.5865, 0.762], ["N", 0.3997, 0.0868, 0.3427], ["N", 0.1368, 0.8454, 0.7997], ["N", 0.941, 0.7264, 0.4102], ["Si", 0.0356, 0.403, 0.0293], ["Al", 0.4888, 0.8707, 0.1649], ["Al", 0.9427, 0.9415, 0.6036], ["N", 0.943, 0.0961, 0.34], ["O", 0.0072, 0.0299, 0.9721], ["N", 0.4007, 0.2461, 0.9055], ["O", 0.2975, 0.0122, 0.978], ["Al", 0.7207, 0.4581, 0.9792], ["N", 0.6062, 0.4151, 0.8758], ["Al", 0.9865, 0.6976, 0.5544], ["N", 0.7249, 0.6172, 0.029], ["Al", 0.0122, 0.6596, 0.2934], ["Al", 0.0269, 0.5291, 0.7162], ["Al", 0.5127, 0.8243, 0.806], ["O", 0.0272, 0.5511, 0.5628], ["Al", 0.8452, 0.1619, 0.6599], ["Al", 0.1516, 0.2847, 0.8007], ["N", 0.988, 0.0984, 0.6011], ["O", 0.8142, 0.468, 0.265], ["Al", 0.3374, 0.0988, 0.8549], ["N", 0.9249, 0.6789, 0.7166], ["N", 0.7636, 0.1917, 0.5256], ["N", 0.1788, 0.1979, 0.4859], ["O", 0.9667, 0.9141, 0.1714], ["O", 0.5012, 0.6992, 0.1426], ["N", 0.8005, 0.1082, 0.1269], ["N", 0.0858, 0.5149, 0.3097], ["N", 0.2925, 0.7729, 0.4324], ["Al", 0.0515, 0.1769, 0.0368], ["N", 0.984, 0.3131, 0.1468], ["Al", 0.8814, 0.9882, 0.0587], ["Al", 0.5579, 0.2897, 0.9622], ["Al", 0.1576, 0.1063, 0.6273], ["Al", 0.1849, 0.8705, 0.4954], ["O", 0.519, 0.8387, 0.3128], ["N", 0.9132, 0.6607, 0.1634], ["N", 0.5207, 0.9137, 0.5371], ["O", 0.7187, 0.0441, 0.7132], ["N", 0.7841, 0.2906, 0.7307], ["Al", 0.7965, 0.7775, 0.4199], ["Al", 0.4534, 0.5343, 0.1606], ["N", 0.9983, 0.7262, 0.9483], ["Al", 0.2879, 0.3136, 0.519], ["N", 0.261, 0.9943, 0.5696], ["N", 0.9667, 0.3433, 0.4246], ["Al", 0.4282, 0.3291, 0.7617], ["O", 0.5553, 0.2439, 0.2416], ["N", 0.6733, 0.8216, 0.746], ["O", 0.6568, 0.5776, 0.6886], ["Al", 0.6371, 0.5595, 0.5303], ["Al", 0.6655, 0.9185, 0.6077], ["O", 0.5723, 0.0084, 0.1445], ["N", 0.4584, 0.0143, 0.7759], ["Al", 0.7746, 0.9292, 0.8141], ["N", 0.6337, 0.1402, 0.9261], ["O", 0.0563, 0.8378, 0.5747], ["Al", 0.3816, 0.5722, 0.916], ["N", 0.1764, 0.1178, 0.7886], ["O", 0.3341, 0.5566, 0.2619], ["Si", 0.0496, 0.0128, 0.2613], ["Al", 0.5926, 0.7068, 0.0108], ["Si", 0.678, 0.2992, 0.6197], ["Al", 0.8904, 0.6148, 0.0098], ["Al", 0.7584, 0.6935, 0.6881], ["N", 0.2536, 0.4803, 0.5264], ["Al", 0.8025, 0.3296, 0.4402], ["Si", 0.4181, 0.2287, 0.2902], ["Al", 0.0176, 0.7742, 0.1113], ["N", 0.9022, 0.4596, 0.9532], ["N", 0.9267, 0.9197, 0.7702], ["Al", 0.28, 0.0579, 0.1369], ["Al", 0.669, 0.376, 0.2275], ["N", 0.124, 0.0954, 0.1627], ["N", 0.519, 0.8589, 0.9762], ["O", 0.9073, 0.2214, 0.9319], ["Al", 0.7938, 0.0634, 0.4303], ["N", 0.1411, 0.7281, 0.2049], ["Al", 0.6119, 0.9958, 0.9957]]}, "structure_after_r2scan": {"lattice_angstrom": [[11.144, -0.08, -0.048], [-0.08, 11.326, -0.123], [-0.048, -0.123, 11.606]], "sites_fractional": [["O", 0.7642, 0.2588, 0.2967], ["N", 0.5927, 0.5243, 0.2394], ["Al", 0.26, 0.0687, 0.4219], ["N", 0.1439, 0.2982, 0.9727], ["O", 0.5257, 0.6542, 0.8781], ["Al", 0.3102, 0.3199, 0.024], ["O", 0.6623, 0.0369, 0.3493], ["Si", 0.2716, 0.4831, 0.6823], ["N", 0.2703, 0.3263, 0.6904], ["Al", 0.5847, 0.1254, 0.7694], ["N", 0.293, 0.7093, 0.9342], ["Al", 0.8947, 0.2008, 0.2269], ["O", 0.3435, 0.2171, 0.1533], ["Al", 0.4223, 0.7536, 0.5226], ["O", 0.7629, 0.9312, 0.9664], ["Al", 0.2563, 0.7412, 0.7728], ["N", 0.1519, 0.9521, 0.3524], ["Al", 0.0799, 0.9943, 0.8391], ["Al", 0.6599, 0.1224, 0.2232], ["N", 0.3903, 0.7832, 0.6887], ["Al", 0.891, 0.3418, 0.8309], ["Al", 0.3366, 0.8579, 0.0008], ["Al", 0.0934, 0.4637, 0.4577], ["Al", 0.1901, 0.5701, 0.1948], ["O", 0.713, 0.7232, 0.3048], ["O", 0.7408, 0.6842, 0.5338], ["Al", 0.5597, 0.6783, 0.3149], ["N", 0.1205, 0.5248, 0.0537], ["N", 0.0274, 0.3758, 0.7564], ["Al", 0.9638, 0.4175, 0.2723], ["Al", 0.5176, 0.9776, 0.3914], ["N", 0.5412, 0.2484, 0.6732], ["N", 0.3865, 0.4671, 0.0332], ["N", 0.8034, 0.9187, 0.5156], ["N", 0.6814, 0.3297, 0.0731], ["N", 0.3286, 0.8996, 0.1582], ["Si", 0.9977, 0.7868, 0.8097], ["N", 0.4044, 0.4973, 0.7607], ["Al", 0.3963, 0.9484, 0.6419], ["Al", 0.0182, 0.1923, 0.4593], ["Al", 0.7582, 0.607, 0.2037], ["Al", 0.144, 0.6308, 0.9396], ["N", 0.3803, 0.3393, 0.3853], ["Al", 0.3752, 0.505, 0.4055], ["Al", 0.7666, 0.2065, 0.0059], ["Al", 0.2484, 0.8266, 0.2828], ["Al", 0.5634, 0.5273, 0.7894], ["N", 0.4995, 0.6184, 0.4585], ["N", 0.6845, 0.4067, 0.5145], ["N", 0.1778, 0.5846, 0.7618], ["N", 0.4005, 0.0875, 0.3438], ["N", 0.1396, 0.8462, 0.8044], ["N", 0.948, 0.7259, 0.4128], ["Si", 0.0327, 0.4029, 0.0302], ["Al", 0.4887, 0.8707, 0.1676], ["Al", 0.9451, 0.9418, 0.6083], ["N", 0.9417, 0.0932, 0.3413], ["O", 0.0098, 0.0319, 0.973], ["N", 0.3986, 0.2475, 0.903], ["O", 0.2963, 0.0139, 0.9782], ["Al", 0.7197, 0.4576, 0.9833], ["N", 0.6109, 0.412, 0.874], ["Al", 0.9858, 0.695, 0.5566], ["N", 0.7215, 0.6178, 0.0318], ["Al", 0.0134, 0.6622, 0.2925], ["Al", 0.0244, 0.5273, 0.7152], ["Al", 0.5119, 0.823, 0.8039], ["O", 0.0239, 0.5473, 0.5645], ["Al", 0.8453, 0.163, 0.6559], ["Al", 0.1501, 0.2848, 0.8043], ["N", 0.9888, 0.1, 0.5999], ["O", 0.8133, 0.4696, 0.263], ["Al", 0.3366, 0.0967, 0.8555], ["N", 0.926, 0.6778, 0.7186], ["N", 0.7625, 0.1894, 0.5226], ["N", 0.1802, 0.1973, 0.4861], ["O", 0.9657, 0.914, 0.1691], ["O", 0.502, 0.7038, 0.1377], ["N", 0.8027, 0.1079, 0.1271], ["N", 0.0879, 0.5174, 0.3097], ["N", 0.2912, 0.7732, 0.4295], ["Al", 0.0517, 0.1783, 0.0417], ["N", 0.984, 0.3138, 0.1463], ["Al", 0.8832, 0.9878, 0.057], ["Al", 0.5573, 0.2895, 0.9595], ["Al", 0.1609, 0.1111, 0.6275], ["Al", 0.1819, 0.8699, 0.4925], ["O", 0.5154, 0.8385, 0.3124], ["N", 0.912, 0.6624, 0.1644], ["N", 0.5194, 0.9129, 0.5361], ["O", 0.7211, 0.0458, 0.7115], ["N", 0.7825, 0.2906, 0.7257], ["Al", 0.8004, 0.7752, 0.4236], ["Al", 0.4546, 0.5393, 0.1572], ["N", 0.9979, 0.7263, 0.9497], ["Al", 0.2893, 0.3153, 0.518], ["N", 0.2611, 0.9959, 0.5677], ["N", 0.9681, 0.3426, 0.42], ["Al", 0.426, 0.3264, 0.7607], ["O", 0.556, 0.2443, 0.2455], ["N", 0.673, 0.823, 0.743], ["O", 0.6557, 0.5753, 0.6856], ["Al", 0.6371, 0.5571, 0.53], ["Al", 0.6657, 0.9187, 0.6083], ["O", 0.5751, 0.0066, 0.1431], ["N", 0.458, 0.0126, 0.7761], ["Al", 0.7742, 0.934, 0.8138], ["N", 0.6332, 0.1391, 0.9253], ["O", 0.058, 0.8365, 0.5799], ["Al", 0.3834, 0.5706, 0.9135], ["N", 0.177, 0.1182, 0.7874], ["O", 0.3367, 0.5562, 0.2601], ["Si", 0.0494, 0.0123, 0.2621], ["Al", 0.5918, 0.7107, 0.0078], ["Si", 0.6756, 0.2967, 0.6163], ["Al", 0.8888, 0.6152, 0.013], ["Al", 0.7582, 0.6934, 0.688], ["N", 0.2555, 0.4811, 0.5275], ["Al", 0.8005, 0.3259, 0.4387], ["Si", 0.4171, 0.2287, 0.2913], ["Al", 0.019, 0.7735, 0.1128], ["N", 0.8977, 0.4583, 0.9579], ["N", 0.9286, 0.9206, 0.7716], ["Al", 0.279, 0.0588, 0.135], ["Al", 0.6682, 0.3778, 0.2271], ["N", 0.1217, 0.0981, 0.1671], ["N", 0.5162, 0.86, 0.971], ["O", 0.9032, 0.2222, 0.932], ["Al", 0.7953, 0.0585, 0.4308], ["N", 0.1435, 0.7285, 0.2041], ["Al", 0.6104, 0.9965, 0.9955]]}, "run_times": ["r²SCAN and HSE06 on the channel's crystal in our DFT code (4 atoms): 11 s on 16 vCPUs (Intel Xeon).", "melt and quench of the insulator on the channel with PET-MAD, 10 runs (325 atoms): 1,555 to 1,961 s each on 16 vCPUs (AMD EPYC).", "r²SCAN relaxation of the stack in our DFT code, 10 runs (415 atoms): 449 to 1,311 s each on 16 vCPUs (Intel Xeon).", "melt, quench and vibrations of the glass with PET-MAD, on its energy's gradient, 6 runs (131 atoms): 4,932 to 5,283 s each on 4 vCPUs (AMD EPYC).", "r²SCAN relaxation of the glass in our DFT code, 6 runs (131 atoms): 84 to 414 s each on 16 vCPUs (AMD EPYC, Intel Xeon).", "levels of the glass in our DFT code, once with HSE06 and twice with dielectric-dependent PBE0, 6 runs (131 atoms): 136 to 345 s each on 16 vCPUs (AMD EPYC, Intel Xeon)."]}